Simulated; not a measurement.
{"formula": "NiCoRhO4", "space_group": "P4_122", "property": "lattice thermal conductivity", "of": {"temperature_K": 300}, "method": {"name": "the phonons' Boltzmann equation with three-phonon, four-phonon and isotope scattering but none by electrons or spins, and wave-like tunnelling between branches, on forces from r²SCAN+U", "program": "The DFT code, phono3py 4.13 and FourPhonon 1.3, with our own scripts for the force constants", "known_error": "In our test on six metals, against the lattice's part in published calculations that have the electrons' scattering, three came within 15% and three were about 2 to 4 times too high, and four carbides and nitrides that we checked for their high values were 4 to 9 times too high."}, "notes": ["The conductivity is a mean over directions, for the perfect lattice as it is at 0 K, whether or not that survives to this temperature.", "The force constants were fitted to the forces in 50 randomly displaced supercells, without the long-range forces of Born charges, which need a gap.", "The forces are those of the ferrimagnetic state that was calculated, at 0 K. Heat that the spins carry is left out, and so is their scattering of phonons. That scattering would lower the lattice's part, above all where the spins are disordered.", "The strongest bonds set the cubic forces' share, which says little of a loosely held atom.", "The carriers' medians are weighted by the heat that each mode carries, and that of the free path needn't be the product of the other two. These medians follow whichever modes still carry the heat, so more scattering can raise them.", "Branches are counted from the lowest at each wavevector.", "The phonons' mesh has 245 wavevectors, and a listed mode's share of the heat is that of all its equivalent wavevectors together. The modes nearest Γ also stand for the longer waves that the mesh misses, so their shares, and those of the lowest frequencies, depend on the mesh.", "Tunnelling between branches is in the conductivity, and is left out of the shares of the heat and of the medians.", "The crystal is taken as perfectly ordered, and any mixing of its elements on one kind of site, as in a solid solution, would usually lower the conductivity, and greatly if their masses differ widely.", "An element's sites are numbered in the order in which the structure lists them.", "The heat capacity and the diffusivity too are the vibrations' alone.", "The supercells' electrons are smeared by 0.2 eV, which weakens any anomaly that comes from the Fermi surface.", "Wavevectors q are in the reciprocal axes of the conventional cell.", "The remaining notes are on the crystal's structure and ground state.", "r²SCAN+U can choose the wrong magnetic order, or give one to a crystal that really has none."], "caution": "Some of these results are doubtful; see the notes after them.", "values": {"conductivity_W_per_m_K": 18, "conductivity_by_axis_W_per_m_K": {"a": 18, "b": 18, "c": 17}, "isotopically_pure_conductivity_W_per_m_K": 18, "conductivity_in_100_nm_grains_W_per_m_K": 8.7, "frequency_below_which_heat_is_carried_in_100_nm_grains_cm-1": {"50%": 89, "90%": 200}, "percent_of_heat_by_the_lowest_three_branches_in_100_nm_grains": 60, "lattice_thermal_diffusivity_mm2_per_s": 5.9, "isochoric_heat_capacity_MJ_per_m3_K": 3.02, "heat_carriers": {"median_free_path_nm": 110, "median_speed_km_per_s": 3.2, "median_lifetime_ps": 29, "percent_of_heat_capacity_that_carries_half_the_heat": 0.74}, "frequency_below_which_heat_is_carried_cm-1": {"50%": 68, "90%": 140}, "percent_of_heat_by_frequency_cm-1": {"0 to 40": 20, "40 to 60": 25, "60 to 80": 18, "80 to 100": 13, "100 to 120": 10, "120 to 140": 3, "140 to 160": 2, "160 to 180": 1, "180 to 200": 2, "over 200": 5}, "percent_of_heat_by_branch": {"1": 22, "2": 28, "3": 27, "4": 6, "5": 5, "6": 1, "7 to 84": 11}, "modes_that_carry_the_most_heat": [{"branch": 3, "at": "q = (1/7, 0, 0)", "equivalent_wavevectors": 4, "frequency_cm-1": 52, "speed_km_per_s": 6.3, "lifetime_ps": 97, "percent_of_heat": 9.3}, {"branch": 3, "at": "q = (1/7, 0, 1/5)", "equivalent_wavevectors": 8, "frequency_cm-1": 73, "speed_km_per_s": 6.3, "lifetime_ps": 29, "percent_of_heat": 4.7}, {"branch": 2, "at": "q = (1/7, 0, 0)", "equivalent_wavevectors": 4, "frequency_cm-1": 27, "speed_km_per_s": 3.3, "lifetime_ps": 120, "percent_of_heat": 3.4}, {"branch": 2, "at": "q = (1/7, 1/7, 1/5)", "equivalent_wavevectors": 8, "frequency_cm-1": 46, "speed_km_per_s": 3.3, "lifetime_ps": 74, "percent_of_heat": 3.0}, {"branch": 1, "at": "q = (1/7, 0, 1/5)", "equivalent_wavevectors": 8, "frequency_cm-1": 32, "speed_km_per_s": 3.0, "lifetime_ps": 74, "percent_of_heat": 2.8}, {"branch": 2, "at": "q = (1/7, 0, 1/5)", "equivalent_wavevectors": 8, "frequency_cm-1": 33, "speed_km_per_s": 3.0, "lifetime_ps": 72, "percent_of_heat": 2.6}, {"branch": 3, "at": "q = (1/7, 1/7, 1/5)", "equivalent_wavevectors": 8, "frequency_cm-1": 87, "speed_km_per_s": 5.9, "lifetime_ps": 20, "percent_of_heat": 2.6}, {"branch": 3, "at": "q = (0, 0, 1/5)", "equivalent_wavevectors": 2, "frequency_cm-1": 49, "speed_km_per_s": 6.1, "lifetime_ps": 56, "percent_of_heat": 2.5}], "heat_capacity_weighted_anharmonic_linewidth_percent_of_frequency": 0.92, "cubic_forces_at_classical_thermal_displacements_percent_of_harmonic": 17, "four_phonon_percent_of_heat_carrying_phonons_scattering": 3, "tunnelling_percent_of_conductivity": 2}, "structure": {"cell": {"a": 5.929, "c": 8.461}, "sites": [["Ni", "4a", 0, 0.2441, 0], ["Co", "4c", 0.2502, 0.2502, 0.375], ["Rh", "4b", 0.5, 0.2436, 0], ["O", "8d", 0.015, 0.2554, 0.7603], ["O", "8d", 0.2549, 0.4802, 0.9887]], "relaxed_in": "r²SCAN+U (U = 2.4 eV on Ni and 2.3 eV on Co)", "starting_structure": "a calculated one from the Open Quantum Materials Database"}, "ground_state": {"method": "r²SCAN+U", "program": "dft", "energy_above_hull_meV_per_atom": 25, "magnetic_order": "ferrimagnetic", "kind_of_order_is_decided_in_this_method": false}, "notes_on_the_results": {"notes": ["Its phonons live so long that scattering by electrons, which is left out, may well dominate. So the conductivity may be several times too high, and fall too fast with temperature.", "In r²SCAN+U the crystal has no gap, or one of under 0.1 eV. Heat that electrons carry, which is most of a good metal's, is left out, and so is their scattering of phonons. In our test, InAs, InSb and black phosphorus, whose calculated gaps are under 0.1 eV, came within 13% of their measured conductivities. Cu, TiC and θ-TaN came within 15% of the lattice's part in published calculations that have that scattering, but W was 4 times as high. Al was about 2 to 3.5 times as high as published even without it. TiN, HfN, TaC and NbC, which were checked for their high values, were 4 to 9 times as high as published lattice parts.", "The conductivity would be 3% higher without four-phonon scattering, and unchanged in the relaxation-time approximation.", "Our own correction for the longest sound waves, which phono3py's mesh samples poorly, gives 16% of the conductivity.", "The grains' walls are taken to scatter every phonon. The conductivity in grains includes 0.45 W/(m K) of tunnelling, which was calculated again with the walls' scattering added to the modes' widths.", "By the fitted force constants, the lowest optical mode at Γ is 115 cm⁻¹, moving the atoms mostly perpendicular to c, with 39% of its kinetic energy on Co, 27% on Rh, 17% on Ni and 16% on O; and the lowest mode of the waves that double the cell, at Z, is 64 cm⁻¹, moving the atoms mostly perpendicular to c, with 36% of its kinetic energy on Rh, 22% on O (12% on O2 and 11% on O1), 22% on Co and 20% on Ni. A mode can be low because its atoms are heavy, so these shares needn't show which atom is held most loosely.", "A separate calculation of its harmonic spectrum, by frozen waves, found no imaginary mode at its own wavevectors.", "The remaining notes are on the crystal's structure and ground state.", "The magnetic order is undecided, since the lowest states are too close to rank with confidence.", "The ground state's Fermi level lies about 0.4 eV below a gap of about 1.6 eV, with 4 holes between them for every 28 atoms.", "The crystal comes out as a metal with its U, which suits insulators: a U favours moments, and an order of charges or orbitals that would open a gap can be missed.", "The ground state leaves out spin–orbit coupling, which is strong on Rh, and can change or remove the moments, and with them the order and any gap."]}, "run_times": {"this_property": ["Drawing of randomly displaced supercells: 2 s on 4 vCPUs (Intel Xeon).", "r²SCAN+U single point, 54 runs (spin-polarised): from 74 s (84 atoms, 18 k-points) to 13 min (140 atoms, 18 k-points) on 16 vCPUs, summing to 4.2 h.", "phono3py and FourPhonon, phonon Boltzmann transport with three-phonon scattering and randomly sampled four-phonon processes, after a fit of force constants to given forces (28 atoms, 245 three-phonon q-points): 5.4 min on 16 vCPUs (AMD EPYC).", "Together these used 69 vCPU-hours."]}}